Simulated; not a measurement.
{"formula": "Rh2FeGa", "space_group": "P4/mmm", "property": "magnetic moments under pressure", "method": {"name": "r²SCAN, from cells of slightly less and more volume with the shape and atoms relaxed, at 0 K", "program": "our DFT code", "known_error": "In our tests of r²SCAN on three strongly magnetic metals, the net moment's fall with pressure was within 12% of the measured one in two of them, but three times too small in YFe₂, and in 29 crystals whose d ln m/d ln V was 1 or more, another meta-GGA found no magnetic order in half, and typically differed by a factor of two in the rest."}, "notes": ["The remaining notes are on the crystal's structure and ground state.", "r²SCAN puts the magnetic metals Cr, Fe and Co too low in energy beside many of their compounds, so one that has been made can seem unstable, most of all where that element is among its competing phases.", "r²SCAN can give a metal moments that are too large, or that the real one lacks, and can choose the wrong order."], "structure": {"cell": {"a": 3.011, "c": 5.924}, "sites": [["Rh", "2g", 0, 0, 0.2508], ["Fe", "1c", 0.5, 0.5, 0], ["Ga", "1d", 0.5, 0.5, 0.5]], "relaxed_in": "r²SCAN", "starting_structure": "a calculated one from the Open Quantum Materials Database"}, "values": {"log_moment_slope_with_log_volume": 0.41, "hydrostatic_bulk_modulus_GPa": 214}, "ground_state": {"method": "r²SCAN", "program": "our DFT code", "energy_above_hull_meV_per_atom": 40, "magnetic_order": "ferromagnetic"}, "repeats": [{"of": "a calculation under pressure", "report": ["This is VASP's calculation of the response to pressure, in r²SCAN, after the crystal was relaxed again.", "Under pressure: with 2% less and more volume (steps of 0.02 in ln V), and the shape and atoms relaxed, in the same magnetic order, the pressure changes by +4.46 and −4.00 GPa, which is a bulk modulus of 211 GPa.", "The integral of the spin density's size, which is 1.22 μB per atom, changes by −0.82% when squeezed and by +0.84% when stretched, so d ln m/d ln V is 0.42. The net moment changes by −0.026 and +0.028 μB per formula unit.", "To allow for noise, this repeat takes a kink 1.5 times as large as a first run would. It may leave a strained cell's shape less fully relaxed."], "run_times": {"this_calculation": ["The learned potential PET-OMat, finite-difference Hessian to precondition DFT's relaxation, 6 runs (4 atoms): 7 to 13 s each on 4 vCPUs, summing to 67 s."]}}], "notes_on_the_results": {"notes": ["With 2% less and more volume (steps of 0.02 in ln V), and the shape and atoms relaxed, in the same magnetic order, the pressure changes by +4.50 and −4.08 GPa, which is a bulk modulus of 214 GPa. Each 1% of volume changes a by 0.34% and c by 0.31%.", "The integral of the spin density's size, which is 1.21 μB per atom, changes by −0.80% when squeezed and by +0.83% when stretched, so d ln m/d ln V is 0.41. The net moment changes by −0.025 and +0.027 μB per formula unit.", "The remaining notes are on the crystal's structure and ground state.", "The crystal lies 40 meV per atom above another structure of this formula, one from the Materials Project in space group Fm-3m."]}, "run_times": {"this_property": ["Our DFT code, r²SCAN relaxation in a fixed cell, 7 runs (4 atoms, 3,872 k-points, spin-polarised): from 17 s (2 steps) to 39 s (1 step) on 16 vCPUs (Intel Xeon), summing to 3.1 min."]}}